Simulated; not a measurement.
{"formula": "Zr3CBiN", "space_group": "P-3m1", "property": "optical response and colour of a metal", "method": {"name": "r²SCAN", "program": "dft", "known_error": "In our tests on 21 metals, its reflectance near 633 nm missed the measured one by 4 percentage points in the median, but by 19 to 28 in copper, TiN and AuAl₂, and in an earlier test by 38 in VN."}, "notes": ["The spectrum is that of independent particles, without local fields or spin–orbit coupling. The free electrons' damping isn't calculated, but taken as 0.1 eV. The transitions between bands are smeared by 0.1 eV, and their lifetimes, which would smooth peaks and dips, are left out.", "A reflectance is a flat surface's at normal incidence, and the colour is that of its mirror reflection in daylight. They and ε are means over polarisations. The film is free-standing and has that mean ε, and the sunlight is AM1.5G. The sphere is far smaller than the wavelength, and a value for a range is a mean over photon energy.", "The lowest plasmon is taken as the first energy at which ε₁ rises through zero with an ε₂ under 2, or under 5 if that zero is sharp. The strongest peak of energy loss can lie far higher. Over 8 eV ε₁ often grazes zero, so the plasmon can be many eV wide, and another zero could have counted. Its energy hasn't been tested against measurement."], "structure": {"cell": {"a": 3.396, "c": 19.703}, "sites": [["Zr", "1a", 0, 0, 0], ["Zr", "1b", 0, 0, 0.5], ["Zr", "2d", "1/3", "2/3", 0.1247], ["Zr", "2d", "1/3", "2/3", 0.3707], ["C", "2d", "1/3", "2/3", 0.571], ["Bi", "2c", 0, 0, 0.2467], ["N", "2d", "1/3", "2/3", 0.9347]], "relaxed_in": "r²SCAN", "starting_structure": "a calculated one from the Open Quantum Materials Database"}, "values": {"unscreened_plasma_energy_of_free_electrons_eV": 4.81, "least_unscreened_plasma_energy_over_polarisations_eV": 3.42, "polarisation_of_plasmon_and_onset": "across c", "lowest_plasmon_eV": 16.08, "interband_onset_eV": null, "reflectance_percent": {"450 nm": 46, "550 nm": 63, "633 nm": 66, "650 nm": 66}, "permittivity_at_633_nm": {"ε1": -11, "ε2": 19}, "interband_ε2": {"0.5 eV": 107, "0.75 eV": 58, "1 eV": 35, "1.25 eV": 29, "1.5 eV": 28, "2 eV": 18, "3 eV": 10, "5 eV": 9.2}, "plasmonic_quality_−ε1/ε2_at_633_nm": 0.55, "colour_CIELAB": {"L*": 83, "a*": 0, "b*": 14, "C*": 14}, "sunlight_absorbed_by_an_opaque_piece_percent": 35, "daylight_through_a_10_nm_film_percent": 30, "width_of_hyperbolic_range_eV": 0.0, "absorption_of_a_small_sphere_in_water_um2_per_um3": {"400 to 700 nm": 21, "700 to 1350 nm": 4.3}, "mean_interband_ε2_from_800_to_2500_nm": 47}, "ground_state": {"method": "r²SCAN", "program": "dft", "energy_above_hull_meV_per_atom": 110, "magnetic_order": "none"}, "notes_on_the_results": {"notes": ["The free electrons' plasma energy is 4.81 eV (5.4 across c and 3.4 along c). The plasmon is given for light polarised across c, where the crystal conducts best. That polarisation's ε₁ first rises through zero at 4.36 eV, but with an ε₂ of 7.8 that is too damped to count as a plasmon. The lowest zero that is sharp, or has little loss, is the plasmon at 16.08 eV.", "For light polarised across c, the ε₂ of the transitions between bands is already over 1 at 0.3 eV, the lowest energy that is looked at, so no onset is given. A clear window, in which it stays under 1 just above the plasmon, is looked for only where the plasmon lies under 5 eV.", "At 633 nm, depending on the polarisation, it reflects 69% across c and 62% along c, a contrast of 7 points.", "The absorption of a small sphere of it in water has no strong, clear peak between 0.5 and 5 eV, but rises to 55 μm² per μm³ by 5 eV. The sphere's plasmon needs ε₁ near −3.5 and a small ε₂.", "From 3.23 eV to 4.35 eV, ε₁ is negative for one polarisation and positive for another, and that is the widest of several such stretches. But to count as hyperbolic it has to be larger in size than ε₂ in both, and no such range is 0.05 eV wide. Within that stretch it comes nearest at 4.04 eV, where ε is −1.1 + 8.6i across c and 4.5 + 8.4i along c."]}, "run_times": {"this_property": ["r²SCAN single point with independent-particle optics (12 atoms, 441 k-points, 151 bands, k·p interpolation between the k-points): 2.1 min on 4 vCPUs (AMD EPYC)."]}}